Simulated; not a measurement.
{"formula": "YBiV2O8", "space_group": "I-4m2", "property": "lattice thermal conductivity", "of": {"temperature_K": 300}, "method": {"name": "the phonons' Boltzmann equation with three-phonon, four-phonon and isotope scattering, and wave-like tunnelling between branches, on forces from r²SCAN", "program": "The DFT code, phono3py 4.13 and FourPhonon 1.3, with our own scripts for the force constants", "known_error": "In our test of r²SCAN near 300 K on 44 crystals that are bonded in three dimensions, it lay typically 13% above single crystals' measured values and 50% above polycrystals', and one in ten was off by a factor of 2."}, "notes": ["The crystal is taken as perfectly ordered, and any mixing of its elements on one kind of site, as in a solid solution, would usually lower the conductivity, and greatly if their masses differ widely.", "The conductivity is a mean over directions, for the perfect lattice as it is at 0 K, whether or not that survives to this temperature.", "The force constants were fitted to the forces in 118 randomly displaced supercells, with Born charges found by perturbation theory with r²SCAN.", "The strongest bonds set the cubic forces' share, which says little of a loosely held atom.", "The carriers' medians are weighted by the heat that each mode carries, and that of the free path needn't be the product of the other two. These medians follow whichever modes still carry the heat, so more scattering can raise them.", "Branches are counted from the lowest at each wavevector.", "The phonons' mesh has 686 wavevectors, and a listed mode's share of the heat is that of all its equivalent wavevectors together. The modes nearest Γ also stand for the longer waves that the mesh misses, so their shares, and those of the lowest frequencies, depend on the mesh.", "Tunnelling between branches is in the conductivity, and is left out of the shares of the heat and of the medians.", "An element's sites are numbered in the order in which the structure lists them.", "Wavevectors q are in the reciprocal axes of the conventional cell.", "The vibrations are calculated without spin–orbit coupling, which can shift them with such heavy atoms."], "structure": {"cell": {"a": 7.219, "c": 6.362}, "sites": [["Y", "2a", 0, 0, 0], ["Bi", "2c", 0, 0.5, 0.25], ["V", "2b", 0, 0, 0.5], ["V", "2d", 0, 0.5, 0.75], ["O", "8i", 0.1795, 0, 0.6749], ["O", "8i", 0.3148, 0, 0.0816]], "relaxed_in": "r²SCAN", "starting_structure": "a calculated one from the Materials Project"}, "values": {"conductivity_W_per_m_K": 3.3, "conductivity_by_axis_W_per_m_K": {"a": 3.0, "b": 3.0, "c": 4.1}, "isotopically_pure_conductivity_W_per_m_K": 3.3, "conductivity_in_100_nm_grains_W_per_m_K": 2.6, "conductivity_by_axis_within_one_100_nm_grain_W_per_m_K": {"a": 2.2, "b": 2.2, "c": 3.3}, "frequency_below_which_heat_is_carried_in_100_nm_grains_cm-1": {"50%": 63, "90%": 299}, "percent_of_heat_by_the_lowest_three_branches_in_100_nm_grains": 60, "lattice_thermal_diffusivity_mm2_per_s": 1.5, "isochoric_heat_capacity_MJ_per_m3_K": 2.28, "heat_carriers": {"median_free_path_nm": 19, "median_speed_km_per_s": 2.5, "median_lifetime_ps": 6.0, "percent_of_heat_capacity_that_carries_half_the_heat": 0.97}, "frequency_below_which_heat_is_carried_cm-1": {"50%": 54, "90%": 244}, "percent_of_heat_by_frequency_cm-1": {"0 to 50": 44, "50 to 100": 27, "100 to 150": 12, "150 to 200": 5, "200 to 250": 2, "250 to 300": 2, "300 to 350": 3, "over 350": 4}, "percent_of_heat_by_branch": {"1": 32, "2": 23, "3": 15, "4": 3, "5": 3, "6": 3, "7 to 36": 21}, "modes_that_carry_the_most_heat": [{"branch": 2, "at": "q = (1/7, 0, 0)", "equivalent_wavevectors": 4, "frequency_cm-1": 19, "speed_km_per_s": 2.8, "lifetime_ps": 66, "percent_of_heat": 4.6}, {"branch": 1, "at": "q = (1/7, 0, 0)", "equivalent_wavevectors": 4, "frequency_cm-1": 10, "speed_km_per_s": 1.5, "lifetime_ps": 220, "percent_of_heat": 4.3}, {"branch": 1, "at": "q = (1/7, 0, 1/7)", "equivalent_wavevectors": 8, "frequency_cm-1": 23, "speed_km_per_s": 2.5, "lifetime_ps": 37, "percent_of_heat": 3.9}, {"branch": 3, "at": "q = (1/7, 0, 0)", "equivalent_wavevectors": 4, "frequency_cm-1": 42, "speed_km_per_s": 5.9, "lifetime_ps": 11, "percent_of_heat": 3.3}, {"branch": 3, "at": "q = (1/7, 0, 1/7)", "equivalent_wavevectors": 8, "frequency_cm-1": 63, "speed_km_per_s": 5.9, "lifetime_ps": 5.5, "percent_of_heat": 3.0}, {"branch": 2, "at": "q = (1/7, 0, 1/7)", "equivalent_wavevectors": 8, "frequency_cm-1": 38, "speed_km_per_s": 3.6, "lifetime_ps": 12, "percent_of_heat": 2.5}, {"branch": 1, "at": "q = (2/7, 1/7, 1/7)", "equivalent_wavevectors": 16, "frequency_cm-1": 44, "speed_km_per_s": 3.3, "lifetime_ps": 9.1, "percent_of_heat": 2.3}, {"branch": 3, "at": "q = (0, 0, 1/7)", "equivalent_wavevectors": 2, "frequency_cm-1": 55, "speed_km_per_s": 7.0, "lifetime_ps": 8.8, "percent_of_heat": 2.1}], "heat_capacity_weighted_anharmonic_linewidth_percent_of_frequency": 3.3, "cubic_forces_at_classical_thermal_displacements_percent_of_harmonic": 14, "four_phonon_percent_of_heat_carrying_phonons_scattering": 11, "tunnelling_percent_of_conductivity": 11}, "ground_state": {"method": "r²SCAN", "program": "dft", "energy_above_hull_meV_per_atom": 5, "magnetic_order": "none"}, "notes_on_the_results": {"notes": ["The conductivity would be 12% higher without four-phonon scattering, and unchanged in the relaxation-time approximation.", "Our own correction for the longest sound waves, which phono3py's mesh samples poorly, gives 12% of the conductivity.", "The grains' walls are taken to scatter every phonon. The conductivity in grains includes 0.38 W/(m K) of tunnelling, which was calculated again with the walls' scattering added to the modes' widths. The values by axis within one grain include tunnelling.", "Tunnelling isn't calculated again for the mean values without four-phonon scattering and with one isotope of each element, but is held at 0.38 W/(m K).", "By the fitted force constants, the lowest optical mode at Γ is 79 cm⁻¹, moving the atoms mostly perpendicular to c, with 100% of its kinetic energy on O (62% on O1 and 38% on O2); and the lowest mode of the waves that double the cell, at the zone-boundary point q = (0, 0, 1), is 45 cm⁻¹, moving the atoms mostly perpendicular to c, with 41% of its kinetic energy on Bi, 23% on O (14% on O1), 21% on V (13% on V1) and 16% on Y. A mode can be low because its atoms are heavy, so these shares needn't show which atom is held most loosely.", "A separate calculation of its harmonic spectrum, by frozen waves, found no imaginary mode at its own wavevectors.", "The remaining notes are on the crystal's structure and ground state.", "Without spin–orbit coupling, a wide gap in r²SCAN of an oxide of Bi is typically within about 10% of the measured edge of absorption."]}, "run_times": {"this_property": ["Drawing of randomly displaced supercells: 2 s on 4 vCPUs (AMD EPYC).", "r²SCAN single point, 104 runs: from 9 s (36 atoms, 4 k-points) to 28 s (48 atoms, 2×2×2 k-mesh) on 4 vCPUs (AMD EPYC), summing to 32 min.", "r²SCAN single point, 18 runs (60 atoms): from 10 s to 14 s (both of those: 2×2×2 k-mesh) on 16 vCPUs, summing to 3.6 min.", "r²SCAN DFPT permittivity and Born charges with their ground state (12 atoms, 4×4×4 k-mesh, further k-points of its own for the field's response): 22 s on 4 vCPUs (AMD EPYC).", "phono3py and FourPhonon, phonon Boltzmann transport with three-phonon scattering and randomly sampled four-phonon processes, after a fit of force constants to given forces (12 atoms, 686 three-phonon q-points): 3.3 min on 16 vCPUs (Intel Xeon).", "Together these used 4.1 vCPU-hours."]}}